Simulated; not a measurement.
{"formula": "LaPd2GeSi", "space_group": "I4mm", "property": "plasma frequency and Fermi velocity", "method": {"name": "r²SCAN", "program": "The DFT code and BoltzTraP2 26.3.1", "known_error": "In our tests on 28 metals, its plasma frequencies missed the measured ones by 13% in the median and were mostly too high, most of all in the magnets Fe and FeSn, at 1.7 and 2.6 times the measured."}, "notes": ["BoltzTraP2 interpolated the bands from 180 irreducible k-points. The sums over the Fermi surface are at 300 K, without spin–orbit coupling. The plasma frequency is Drude's, unscreened. All electrons are taken to have one mean free path λ, which isn't calculated. Correlations that make electrons heavier are left out."], "values": {"plasma_frequency_eV": 5.11, "rms_fermi_velocity_1e5_m_per_s": 6.19, "resistivity_times_mean_free_path_1e-16_ohm_m2": 12.3, "lowest_plasma_frequency_eV": 4.46, "highest_plasma_frequency_eV": 6.2, "resistivity_times_mean_free_path_along_best_axis_1e-16_ohm_m2": 8.72, "resistivity_times_mean_free_path_along_worst_axis_1e-16_ohm_m2": 15.4}, "structure": {"cell": {"a": 4.333, "c": 10.048}, "sites": [["La", "2a", 0, 0, 0], ["Pd", "4b", 0, 0.5, 0.2455], ["Ge", "2a", 0, 0, 0.3827], ["Si", "2a", 0, 0, 0.628]], "relaxed_in": "r²SCAN", "starting_structure": "a calculated one from the Open Quantum Materials Database"}, "ground_state": {"method": "r²SCAN", "program": "dft", "energy_above_hull_meV_per_atom": 0, "magnetic_order": "none"}, "notes_on_the_results": {"notes": ["The plasma frequency is 4.46 eV in the ab plane and 6.20 along c, with a root mean square of 5.11. On their own k-mesh, these sums have 0.49 states per eV and atom at the Fermi level.", "The resistivity times λ is 15.4 × 10⁻¹⁶ Ω m² in the ab plane and 8.72 along c, with a harmonic mean of 12.3."]}, "run_times": {"this_property": ["r²SCAN single point with band energies, 3 runs (5 atoms, 512 k-points): from 18 s (bands at 89 k-points) to 27 s (bands at 320 k-points) on 4 vCPUs (AMD EPYC), summing to 66 s.", "BoltzTraP2, band interpolation and Boltzmann transport, 2 runs (5 atoms, 4 bands): 7 s (180 irreducible k-points) and 8 s (89 irreducible k-points) on 4 vCPUs (AMD EPYC).", "Together these used 5.4 vCPU-minutes."]}}